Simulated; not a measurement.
{"material": "amorphous Sb₂₀Te₄₃Se₃₇", "nominal_atomic_percent": {"Sb": 20.0, "Se": 37.0, "Te": 43.0}, "how_its_cells_were_made": "A learned potential (a NEP) cooled 6 melts of about 100 atoms (starting temperature 1200 K) at 0.7 K/ps, under 0.3 GPa, and another, PET-MAD, annealed them. VASP, in r²SCAN+rVV10 without spin, then relaxed each glass's atoms and volume at 0 K. The melts were cooled under a load, which was chosen to bring six trial glasses near their measured densities. So fast a quench leaves more disorder than a real glass has, and the composition may really crystallise or unmix.", "cell": "Number 5 of 6. One cell's values scatter about the glass's.", "atoms_in_the_cell": {"Sb": 20, "Se": 37, "Te": 43}, "structure": {"method": "A learned potential's quench, last relaxed in r²SCAN+rVV10 by our DFT code.", "cubic_cell_side_angstrom": 14.86, "positions_angstrom": {"Sb": [[9.84, 5.54, 6.87], [10.3, 0.51, 2.48], [4.53, 9.25, 1.76], [12.55, 3.97, 2.27], [11.41, 9.35, 5.66], [9.12, 10.49, 8.3], [13.38, 0.13, 10.56], [9.24, 5.12, 10.84], [12.6, 8.86, 12.75], [9.82, 6.62, 14.26], [13.17, 12.84, 3.89], [7.26, 1.34, 0.64], [7.81, 2.15, 5.63], [3.23, 6.55, 4.45], [0.07, 6.8, 2.01], [11.08, 9.99, 1.17], [0.21, 10.66, 1.27], [10.79, 2.81, 13.5], [11.01, 1.16, 7.23], [9.13, 6.74, 3.34]], "Se": [[12.28, 2.49, 10.43], [5.48, 3.69, 3.17], [10.28, 3.11, 5.5], [5.69, 11.57, 2.36], [1.0, 7.64, 9.83], [7.79, 7.15, 11.6], [9.76, 0.52, 14.75], [8.37, 3.33, 12.57], [10.58, 11.78, 6.59], [11.71, 7.45, 1.0], [10.61, 8.3, 7.98], [4.39, 4.29, 5.17], [0.0, 13.34, 2.02], [12.23, 5.63, 8.38], [7.5, 2.95, 8.1], [9.61, 2.35, 9.18], [1.74, 9.49, 3.38], [14.29, 4.24, 5.32], [11.29, 6.41, 4.82], [11.37, 5.52, 12.44], [1.12, 2.66, 5.12], [2.29, 5.42, 2.33], [7.72, 0.05, 2.84], [0.66, 8.19, 14.8], [14.07, 4.88, 0.4], [8.92, 14.71, 6.24], [11.3, 13.71, 9.53], [5.42, 7.67, 3.61], [12.66, 10.16, 10.52], [10.25, 3.99, 0.97], [10.86, 12.87, 2.63], [12.74, 11.05, 14.29], [12.87, 14.65, 13.09], [7.67, 5.65, 5.08], [12.79, 0.59, 4.62], [12.99, 9.93, 2.98], [9.97, 8.94, 12.93]], "Te": [[5.69, 5.25, 14.31], [5.86, 5.57, 10.87], [13.39, 12.75, 7.61], [2.84, 11.74, 14.5], [4.28, 14.86, 5.93], [7.26, 13.55, 8.86], [6.03, 10.05, 13.2], [1.83, 2.52, 8.38], [14.28, 9.77, 6.9], [13.34, 3.42, 7.95], [4.5, 1.66, 8.13], [1.97, 4.51, 12.27], [3.72, 14.57, 10.91], [14.71, 7.19, 5.96], [3.77, 8.53, 12.21], [5.45, 12.29, 10.54], [14.68, 5.75, 11.05], [8.06, 12.22, 14.49], [14.62, 11.62, 11.5], [8.82, 9.6, 3.96], [2.05, 6.86, 7.64], [1.84, 10.93, 9.77], [14.08, 1.96, 13.89], [1.38, 1.97, 11.09], [3.73, 10.17, 7.09], [7.25, 9.52, 6.36], [3.51, 12.86, 2.15], [1.85, 13.75, 12.91], [13.57, 1.36, 1.74], [5.5, 12.33, 6.27], [3.29, 6.81, 14.38], [14.77, 0.64, 6.31], [6.28, 14.18, 13.78], [5.96, 6.47, 8.25], [1.41, 11.22, 5.3], [9.08, 14.59, 10.96], [9.71, 12.2, 12.2], [2.75, 2.22, 0.38], [6.85, 8.37, 0.37], [5.66, 9.16, 9.07], [1.3, 13.07, 8.06], [4.43, 1.45, 2.42], [4.67, 2.79, 13.36]]}}, "density": {"method": "The volume that VASP's r²SCAN+rVV10 gave after the learned potential's quench.", "known_error": "It was about 4% under the measured density in 32 chalcogenide glasses and films.", "g_per_cm3": 5.49}, "thermal_conductivity": {"method": "Calculated by the harmonic theory of Allen and Feldman, in r²SCAN+rVV10 without spin, by our plane-wave PAW DFT code. That relaxed the cell's atoms again at its volume, to 0.003 eV/Å, and found its force constants by perturbation theory, at 300 eV and Γ. They were interpolated to 4×4×4 wavevectors, with the long-ranged forces of the Born charges. A mode's diffusivity sums its couplings to the others by the heat flux, and we gave that sum's delta function a Gaussian's standard deviation of 0.29 meV, which is four spacings of the lower half of the modes. The modes have Bose–Einstein statistics, and the structure is frozen at every temperature. Anharmonicity, the long free paths of sound waves, any electrons' heat and a film's interfaces are left out.", "known_error": "It usually reads low, and it failed its check on changes. For about 35 chalcogenide glasses and films at room temperature, it gave a median of about 0.75 of the measured value, and 0.6 to 1.15 for eight in ten. Most bulk selenides read about 0.7, as did Ge₂Sb₂Te₅, the best-measured film, while one laboratory's films and two Te-rich glasses mostly read high. It followed the changes among bulk Ge–Ga–Se glasses, but among like tellurides it did worse than assuming none. Other temperatures are unchecked, and many such glasses soften or crystallise below 600 K.", "at_300_k_w_per_m_k": 0.149, "along_x_y_and_z_at_300_k_w_per_m_k": [0.148, 0.162, 0.137], "by_temperature_w_per_m_k": {"100 K": 0.138, "150 K": 0.144, "200 K": 0.147, "250 K": 0.148, "300 K": 0.149, "400 K": 0.15, "500 K": 0.15, "600 K": 0.15}}, "dielectric_response": {"method": "Perturbation theory in r²SCAN+rVV10 by our DFT code, on one shifted k-point, with the ions' part from the harmonic modes at Γ. One soft mode can dominate that part in a cell.", "known_error": "These weren't checked against measurements, and defect levels in a quenched cell's gap can inflate them. In 99 chalcogenide cells the electronic constant was a median 6% above that of a method in VASP, and the static one 9%. In this cell, the program warned that the k-points may be too few for this response.", "electronic_dielectric_constant": 16.1, "static_dielectric_constant": 37.4, "mean_born_charges_e": {"Sb": 3.52, "Se": -2.07, "Te": 0.14}}, "run_times": ["r²SCAN+rVV10 relaxation, perturbation theory with a field and Allen–Feldman sums in our DFT code (100 atoms): 3,452 s on 16 vCPUs (AMD EPYC)."]}